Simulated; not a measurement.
{"formula": "La6BiSe5", "space_group": "C2/m", "property": "electric field gradients and quadrupole couplings", "method": {"name": "r²SCAN+rVV10", "program": "dft", "known_error": "In our tests on 74 crystals, 83 quadrupole couplings of various elements lay typically 10% from the measured ones, and within 25% four times in five, though small ones can be far off."}, "notes": ["Spin–orbit coupling is left out, which can move the gradients at and beside Bi. In our tests it moved some heavy elements' by next to nothing, and Bi's in Bi₂Se₃ by over half."], "caution": "Some of these results are doubtful; see the notes after them.", "values": {"sites": null}, "structure": {"cell": {"a": 7.56, "b": 13.114, "c": 7.568, "beta": 109.6}, "sites": [["La", "4i", 0.2592, 0, 0.7427], ["La", "8j", 0.2409, 0.3275, 0.7396], ["Bi", "2a", 0, 0, 0], ["Se", "2d", 0, 0.5, 0.5], ["Se", "4g", 0, 0.3324, 0], ["Se", "4h", 0, 0.1612, 0.5]], "relaxed_in": "r²SCAN+rVV10", "starting_structure": "a calculated one from the Alexandria database"}, "ground_state": {"method": "r²SCAN+rVV10", "program": "dft", "energy_above_hull_meV_per_atom": 19, "magnetic_order": "none"}, "notes_on_the_results": {"notes": ["The gradients are for atoms at rest. Vzz is the tensor's principal value of largest size, in 10²¹ V/m², and η its asymmetry. C_Q is the size of eQVzz/h, for ²⁰⁹Bi, which has spin 9/2 and Q = −422 mb (arXiv:2503.19488). A site's number counts its element's sites in the structure's order. None is given as a value, since a gradient at Bi didn't settle.", "The gradient at Bi didn't settle, since its Vzz of about −1.30 changes by 0.42 on a coarser mesh of k-points.", "Vzz at other sites: La1 −3.70, La2 −3.47, Se1 +2.44 (with η = 0.96, so of unsure sign), Se2 +0.93, Se3 +1.48.", "At another element's site that isn't called unsure, a coarser mesh of k-points may change the gradient by up to a quarter, or by 0.04 × 10²¹ V/m² where it is small."]}, "run_times": {"this_property": ["r²SCAN+rVV10 single point with electric field gradients, 2 runs (12 atoms, 800 eV cutoff): 71 s (294 k-points) and 88 s (576 k-points) on 16 vCPUs (AMD EPYC)."]}}